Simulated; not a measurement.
{"formula": "MgO", "space_group": "Fm-3m", "property": "point defect", "of": {"defect": "Fe on Mg's site"}, "method": {"name": "HSE06 supercell at one k-point, with the atoms relaxed from where r²SCAN left them after a search in PBEsol, and corrected for its size", "program": "VASP 6.6.1, with our DFT code for the band gap and the permittivities, and pydefect 0.10.1 for the correction", "known_error": "Twelve levels of V to Ni in five semiconductors, none an oxide or halide, lay 0.2 eV too near the valence band on average and up to 0.75; those tests had no relaxation in the hybrid. This method failed a later check on 3d metals on a host atom's site, though it would have passed without the cases in Ge. It missed 10 of 29 measured levels, and we allowed at most a fifth. With each missed one put at a band edge, it was off by 22% of the gap on average, and a guess of mid-gap by 22%. That leaves out 16 more, which it hadn't settled or hadn't been run for. Of the 14 in hosts other than Ge it missed 1, and was off by 9%, against that guess's 22%."}, "notes": ["An electron that might trap itself beside it wasn't sought. Only the nearest neighbours are listed, so longer bonds may be left out.", "The remaining notes are on the crystal's structure and ground state.", "The gap in r²SCAN is typically 20 to 30% too narrow, by our tests."], "caution": "Some of these results are doubtful; see the notes after them.", "structure": {"cell": {"a": 4.204}, "sites": [["Mg", "4a", 0, 0, 0], ["O", "4b", 0.5, 0.5, 0.5]], "relaxed_in": "r²SCAN", "starting_structure": "a measured one from the Crystallography Open Database"}, "values": {"stable_charges": null, "transition_levels": null}, "ground_state": {"method": "r²SCAN", "program": "our DFT code", "energy_above_hull_meV_per_atom": 0, "magnetic_order": "none"}, "notes_on_the_results": {"notes": ["Charges from +4 to −4 were calculated, in a supercell of 78 atoms whose images lie 9.9 Å apart. There, at one mean-value k-point, away from Γ, VASP relaxed 44 defect structures with PBEsol, and then, with r²SCAN, the best at each charge that the defect held. A relaxation stops, often at its first step in the second functional, once it is predicted to gain under 4 meV more in the first or 8 meV in the second, and that gain is counted. One that runs out of steps may have up to 50 meV left. The size correction (after Kumagai and Oba) uses a static permittivity of 9.8.", "The defect's levels aren't settled, since at a charge of −4 a run didn't finish or didn't settle. The study goes on without counting those runs of the defect, so none of the numbers below is settled. That leaves no calculated state at a charge of −4, though one there may be stable. It may lie far lower, so any formation energy below may be far too high, and any charge beyond those that were calculated is a guess.", "VASP then relaxed the perfect cell and eleven of the defect's structures in HSE06, on the same lattice. The perfect cell's atoms hardly moved. The valence-band top is the perfect cell's highest level, moved by r²SCAN's step from its k-point to the true top, and the gap of 6.5 eV is HSE06's by our DFT code.", "As the Fermi level rises through the gap, the defect's charge goes from +1 to 0, then −1. (+1/0) lies 2.87 eV above the valence-band top and 3.68 eV below the conduction-band bottom. (0/−1) lies 6.06 eV above the valence-band top and 0.49 eV below the conduction-band bottom.", "Counting from the valence-band top, the study from r²SCAN's energies, in the same gap, has (+3/+2) at 0.38 eV; (+2/+1) at 0.67 eV; (+1/0) at 3.24 eV; (0/−1) at 5.99 eV.", "At a charge of 0, with four unpaired electrons and 93% of the atoms' spin on one Fe, it has 6 O at 2.10 to 2.16 Å, where Mg had 6 O at 2.10 Å. At a charge of −1, with three unpaired electrons and 95% of the atoms' spin on one Fe, it has 6 O at 2.21 to 2.24 Å, where Mg had 6 O at 2.10 Å. At a charge of +1, with five unpaired electrons and 87% of the atoms' spin on one Fe, it has 6 O at 2.04 Å, where Mg had 6 O at 2.10 Å.", "In HSE06 some of the charge is in a band at a charge of +4, −2 and −3, so those are left out.", "At a charge of −2 the run of a structure that isn't among the stable ones in r²SCAN didn't finish soundly, and is left out.", "The defect's own relaxation in HSE06 gained 0.01 eV at +3, 0.01 eV at +2, 0.01 eV at +1, 0.07 eV at 0 and 0.06 eV at −1.", "At a charge of +1 the defect can capture an electron from the conduction-band bottom, which frees 3.68 eV. Its luminescence isn't settled, since its levels aren't, so these numbers are only for information. The atoms then move, by 1.1 amu^½ Å in mass-weighted distance, and give 1.38 eV to phonons, so the emission peaks at 2.29 eV. Of that relaxation, 0.53 eV is the correction for the cell's size, mostly for the ions' polarisation beyond it. The motion and its forces are only those within the cell. By the forces that set off that motion, the phonons' mean energy is 78 meV, and so the Huang–Rhys factor is 18. That makes the band 0.78 eV wide at half its height in the cold, and 0.81 eV at 300 K. The two states' parabolas cross 0.95 eV up, which is the classical barrier to capture without light. Any error in HSE06's gap passes into these energies.", "At a charge of −2 and −4 at least one starting structure didn't settle, or rearranged the whole cell, and is left out. Where Fe has a partly filled d or f shell, its levels are less sure, since its starting structures and spins come from semilocal functionals, and a hybrid too can misplace such a shell.", "No functional gave this defect settled charges or levels, so there are none to compare. The defect wasn't calculated in DD-RSH-CAM.", "Across a series of dopants on Mg's site in this crystal, r²SCAN and HSE06 mostly agree on the trend of the levels that both give as values. Among 6 dopants, 26 pairs of those levels have the same charges and lie at least 5% of the gap apart in some functional, and both put 25 of these pairs in the same order. That leaves out any level that one of them doesn't settle, on which they may agree less. On whether a dopant can turn positive, negative, both or neither anywhere in the gap, they agree for 7 of the 9 whose stable charges both give. DD-RSH-CAM has too few of those levels to be compared.", "The remaining notes are on the crystal's structure and ground state.", "Learned potentials relaxed some other structures of this formula and put them higher, and DFT didn't calculate them, so one may still be lower."]}, "run_times": {"this_property": ["Our DFT code, r²SCAN single point (2 atoms, 8×8×8 k-mesh): 4 s on 4 vCPUs (Intel Xeon).", "Our DFT code, HSE06 single point (2 atoms, 7×7×7 k-mesh): 2 s on 16 vCPUs (Intel Xeon).", "Our DFT code, r²SCAN single point with band energies (2 atoms, 10×10×10 k-mesh, bands at 4 k-points): 6 s on 4 vCPUs (Intel Xeon).", "Our DFT code, r²SCAN DFPT Γ-point phonons, permittivity and Born charges with their ground state (2 atoms, 8×8×8 k-mesh, further k-points of its own for the field's response): 7 s on 4 vCPUs (Intel Xeon).", "pydefect, finite-size charge corrections, 59 runs: 1 to 3 s each on 4 vCPUs, summing to 2.1 min.", "Its runs, timed or not, include those on the perfect crystal, and the semilocal search for the defect's structures."]}}